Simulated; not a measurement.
{"formula": "La2ZnPtO6", "space_group": "P2_1/c", "property": "point defect", "of": {"defect": "Eu on La's site"}, "method": {"name": "HSE06 supercell at one k-point, with the atoms held where r²SCAN left them after a search in PBEsol, and corrected for its size", "program": "VASP 6.6.1, with our DFT code for the band gap and the permittivities, and pydefect 0.10.1 for the correction", "known_error": "Levels of a 4f shell weren't checked against measurement, but in r²SCAN Eu's lay 1.1 and 2.9 eV nearer the valence band, in two crystals, than an empirical model of spectra puts them."}, "notes": ["Charges from +2 to −2 were calculated, in a supercell of 80 atoms whose images lie 11.2 Å apart. There, at one mean-value k-point, away from Γ, VASP relaxed 17 defect structures with PBEsol, and then, with r²SCAN, the best at each charge that the defect held. A relaxation stops, often at its first step in the second functional, once it is predicted to gain under 4 meV more in the first or 8 meV in the second, and that gain is counted. One that runs out of steps may have up to 50 meV left. The size correction (after Kumagai and Oba) uses a static permittivity of 20 to 21 by axis.", "Where Eu has a partly filled d or f shell, its levels are less sure, since its structures and spins come from semilocal functionals, and a hybrid too can misplace such a shell. Spin–orbit coupling is left out, though it is strong in the f shell of Eu.", "Each charge's spin was set by Hund's rule. An electron that might trap itself beside it wasn't sought. Only the nearest neighbours are listed, so longer bonds may be left out.", "In such a compound of Pt, HSE06's gap may be too wide as well as too narrow, and the levels' depths err with it.", "The remaining notes are on the crystal's structure and ground state.", "The gap of an oxide of Zn, Cd, In or tetravalent Sn in r²SCAN is often half the real one."], "structure": {"cell": {"a": 5.591, "b": 5.7, "c": 9.703, "beta": 125.19}, "sites": [["La", "4e", 0.2607, 0.0494, 0.7495], ["Zn", "2a", 0, 0, 0], ["Pt", "2d", 0.5, 0, 0.5], ["O", "4e", 0.1648, 0.0213, 0.2525], ["O", "4e", 0.2553, 0.7037, 0.0464], ["O", "4e", 0.3462, 0.2106, 0.0475]], "relaxed_in": "r²SCAN", "starting_structure": "a calculated one from the Open Quantum Materials Database"}, "values": {"host_band_gap_eV": 3.35, "stable_charges": [0, -1], "transition_levels": [{"charges": "0/-1", "above_valence_band_eV": 2.74, "below_conduction_band_eV": 0.61}]}, "ground_state": {"method": "r²SCAN", "program": "our DFT code", "energy_above_hull_meV_per_atom": 0, "magnetic_order": "none"}, "notes_on_the_results": {"notes": ["VASP then ran HSE06 on two of the defect's structures and on the perfect cell, with the atoms held. Those are the states that were stable in r²SCAN or might become so, with any other spin that lay lowest in PBEsol but that neither of the two could hold, and the hybrid hasn't tested any other charge. The valence-band top is the perfect cell's highest level, moved by r²SCAN's step from its k-point to the true top, and the gap of 3.3 eV is HSE06's by our DFT code. These values leave out spin–orbit coupling, which narrows the ground state's gap by 0.10 eV.", "As the Fermi level rises through the gap, the defect's charge goes from 0 to −1. (0/−1) lies 2.74 eV above the valence-band top and 0.61 eV below the conduction-band bottom. No positive state was found to be stable in the gap.", "Counting from the valence-band top, the study from r²SCAN's energies, in the same gap, has (0/−1) at 2.24 eV.", "At a charge of 0, with six unpaired electrons and 99% of the atoms' spin on one Eu, it has 8 O at 2.33 to 2.78 Å, where La had 8 O at 2.40 to 2.80 Å. At a charge of −1, with seven unpaired electrons and 98% of the atoms' spin on one Eu, it has 8 O at 2.39 to 2.84 Å, where La had 8 O at 2.40 to 2.80 Å."]}, "run_times": {"this_property": ["Our DFT code, r²SCAN single point (20 atoms, 36 k-points): 14 s on 4 vCPUs (AMD EPYC).", "Our DFT code, HSE06 single point (20 atoms, 32 k-points): 90 s on 16 vCPUs (AMD EPYC).", "Our DFT code, r²SCAN single point with band energies (20 atoms, 72 k-points, bands at 4 k-points): 20 s on 4 vCPUs (AMD EPYC).", "Our DFT code, r²SCAN DFPT Γ-point phonons, permittivity and Born charges with their ground state (20 atoms, 75 k-points, further k-points of its own for the field's response): 84 s on 16 vCPUs (AMD EPYC).", "pydefect, finite-size charge corrections, 18 runs: 2 to 4 s each on 4 vCPUs, summing to 50 s.", "Its runs, timed or not, include those on the perfect crystal, and the semilocal search for the defect's structures."]}}